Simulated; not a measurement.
{"formula": "Nb2Se3", "space_group": "P2_1/m", "property": "magnetic ground state among collinear orders", "method": {"name": "r²SCAN+rVV10", "program": "dft", "known_error": "On metals with no moment on V to Ni or in an f shell in our tests, it told rightly whether a magnet has a net moment or is an antiferromagnet in 4 of 7, gave moments to 7 of 18 that have no magnetic order, and made weak magnets' moments several times too large. Its competing phases and elements may have used any of our builds. Put on one zero, their energies agreed within 0.13 meV per atom in nine of ten, but about one magnetic run in fifty ended in another state."}, "notes": ["The moments are spins alone, and a site's is that within a sphere whose radius is about 0.4 of its atom's shortest bond.", "A label such as Nb1 counts that element's sites, in the structure's order.", "A crystal with this formula and space group has been made, but this one began from another, predicted structure, and needn't have the same arrangement of atoms."], "caution": "Some of these results are doubtful; see the notes after them.", "structure": {"cell": {"a": 7.589, "b": 3.413, "c": 8.839, "beta": 106.26}, "sites": [["Nb", "2e", 0.0323, 0.25, 0.3832], ["Nb", "2e", 0.6259, 0.25, 0.1277], ["Se", "2e", 0.0944, 0.25, 0.8507], ["Se", "2e", 0.6136, 0.25, 0.836], ["Se", "2e", 0.7278, 0.25, 0.4602]], "relaxed_in": "r²SCAN+rVV10", "starting_structure": "a calculated one from the Alexandria database"}, "values": {"magnetic_order": "ferromagnetic", "kind_of_order_is_decided_in_this_method": false, "net_moment_μB_per_formula_unit": 0.1, "magnetisation_T": 0.011, "site_moments_μB": {"Nb1": 0.08}, "spin_polarisation_at_fermi_level_percent": -20, "list_of_orders": [{"order": "parallel spins", "energy_meV_per_magnetic_atom": 0}, {"order": "no moments", "energy_meV_per_magnetic_atom": 2.6}]}, "ground_state": {"method": "r²SCAN+rVV10", "program": "dft", "energy_above_hull_meV_per_atom": 81}, "notes_on_the_results": {"notes": ["By their coarse meshes of k-points, the list's energies can be several meV off.", "The polarisation is averaged over about 0.1 eV, and is negative since it favours the minority spin.", "Another structure of this formula, a measured one (COD 2107255) in space group P2_1/m too but with its atoms arranged differently, lies 52 meV per atom below the crystal.", "The magnetic order is undecided, since the lowest states are too close to rank with confidence. The values are for one of them. DFT often gives a metal weak moments that the real one lacks, so this one's may not be real.", "This is the lowest state found from seven collinear starts. The list's distances and energies, per magnetic atom, are from rougher runs with fewer k-points, on the structure relaxed from parallel spins. With the two compared states relaxed and with the full k-points, the best other state lies 1.5 meV per magnetic atom higher. The atoms that count as magnetic here are half of the Nb."]}}